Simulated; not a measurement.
{"material": "CaAu₅ on 4H-SiC(0001)", "family": "contacts to silicon carbide", "design": {"semiconductor": "4H-SiC", "face": "(0001)", "contact": "CaAu5"}, "name": "CaAu₅ on 4H-SiC(0001)", "semiconductor": "4H-SiC", "semiconductor_face": "(0001)", "contact": "CaAu5", "contact_structure": "relaxed from COD 1510549", "contact_space_group": "F-43m", "spin": "none, so any magnetic order is left out", "terminating_element": null, "segregated_element": null, "method": "Periodic cells of alternating semiconductor and contact, each with two interfaces and its own orientation of the contact, which takes the strain. The learned potential PET-MAD chose each cell's endings and arrangement. Our DFT code then relaxed all but the semiconductor's middle in r²SCAN (PAW, 480 eV). A barrier joins r²SCAN's Fermi level to the bulk's HSE06 band edges through the electrostatic potential in that middle, with spin–orbit coupling in the valence edge. It is the named face's, and the interface energy is the mean of that face's and the opposite one's. The interface energy is against the bulk semiconductor and the strained contact, whose strain energy is the learned potential's, at the chemical potentials given, which are in the middle of any range that is left free, and against the pure element for any added atoms. That with no reservoir has each cell at the potentials that favour it least, of those that the two crystals allow. A relaxation has settled once its forces are under 0.12 eV/Å and the next step promises under 0.03 eV, or once they are under 0.35 eV/Å and two steps have gained under 0.03 eV.", "check_against_measurements": {"summary": "This method failed its comparison with measurements on such contacts. Against 8 published barriers of cleanly laid or reacted contacts on bare 6H-SiC, it was 0.39 eV off (root mean square), and 0.18 eV too high on average. Seven more, on oxygen-covered 3C-SiC, were 0.71 eV too low. Over all 15, the difference between two contacts was 0.51 eV off, which is worse than the 0.41 eV of predicting none, and had the right sign in only 12 of 23 pairs that differ by 0.2 eV or more. Most compounds, and interface energies, are unchecked. The calculated gaps are 0.11 to 0.14 eV under the measured ones in Hara's thesis (Kyoto University). So these values are this method's, and aren't known to be a real contact's.", "properties": {}}, "notes": ["with one cell, the barrier is that of the arrangement found, and another search could give a different one", "on this polar face the barrier is rough, as the potential's slope in the semiconductor's middle is followed in a straight line to the face", "every interface is clean and at 0 K; the search lets the outer 3 to 4 Å of each crystal mix, which for a reactive metal can take up most or all of the contact, as that may be only 11 Å thick", "the search is short and can miss the lowest arrangement, and the barriers have no image lowering or band bending", "the k-mesh is shifted to leave out the zone's centre, so states at a band's very edge aren't sampled; a negative barrier means that the Fermi level lies in the band, and its size is rough", "VASP supplied the band edges' small steps from the k-mesh to the true extrema, and the spin–orbit shift", "the search could add or remove outer atoms, so the element that meets the contact needn't be the one that usually ends this face"], "electron_barrier_eV": 1.93, "hole_barrier_eV": 1.2, "hse06_band_gap_eV": 3.14, "interface_energy_J_per_m2": 1.52, "interface_energy_with_no_reservoir_J_per_m2": 2.39, "values_are": "means over the cells", "cells_without_a_result": 0, "barrier_standard_error_eV": 0.27, "barrier_standard_error_is": "from the 0.27 eV by which such a contact's cells usually scatter", "chemical_potentials_against_the_elements_eV": {"Si": -0.36, "C": -0.36, "Ca": -1.34, "Au": -0.27}, "cells": [{"contact_face": "(111)", "contact_strains_percent": [-3.4, -3.4], "area_angstrom2": 24.6, "formula": "C27Au14Ca4Si30", "electron_barrier_eV": 1.93, "hole_barrier_eV": 1.2, "interface_energy_J_per_m2": 1.52, "rough_electron_barrier_at_the_opposite_face_eV": 1.01, "k_mesh": [6, 6, 1], "largest_force_eV_per_angstrom": 0.108, "relaxation_settled": true, "thickest_mixed_layer_angstrom": 0.0, "contact_atoms": 18, "contact_atoms_over_3.6_angstrom_from_the_semiconductors": 12, "structure_from_the_learned_potential": {"lattice_angstrom": [[0.0, 5.327, 0.0], [-4.614, -2.664, 0.0], [1.539, 0.874, 39.548]], "species": ["Au", "Ca", "Au", "Ca", "Au", "Au", "Si", "Si", "Si", "C", "C", "C", "Si", "Si", "Si", "C", "C", "C", "Si", "Si", "Si", "C", "C", "C", "Si", "Si", "Si", "C", "C", "C", "Si", "Si", "Si", "C", "C", "C", "Si", "Si", "Si", "C", "C", "C", "Si", "Si", "Si", "C", "C", "C", "Si", "Si", "Si", "C", "C", "C", "Si", "Si", "Si", "C", "C", "C", "Si", "Si", "Si", "Au", "Au", "Ca", "Au", "Au", "Au", "Au", "Au", "Ca", "Au", "Au", "Au"], "cartesian_positions_angstrom": [[-4.624, 0.884, -17.817], [-1.547, 0.884, -16.835], [-3.082, -1.78, -16.745], [-4.62, 0.883, -14.909], [-3.078, 3.545, -13.934], [-1.538, 0.882, -13.735], [-1.275, 2.832, -12.247], [-4.594, 2.342, -12.246], [-3.36, 0.136, -12.247], [-1.541, 2.665, -10.387], [-4.611, 2.66, -10.387], [-3.081, -0.006, -10.386], [-1.542, -0.887, -9.76], [-3.073, 1.774, -9.76], [-0.003, 1.769, -9.76], [-1.541, 4.44, -7.88], [-3.074, 1.774, -7.879], [-4.616, -0.893, -7.879], [-4.615, 0.886, -7.24], [-3.076, 3.55, -7.237], [-1.538, 0.886, -7.235], [-1.538, 0.887, -5.35], [-3.076, -1.776, -5.35], [-4.613, 0.887, -5.352], [-4.614, -0.889, -4.72], [-1.538, 4.439, -4.721], [-3.076, 1.775, -4.721], [-4.614, -0.888, -2.836], [-1.538, 4.44, -2.836], [-3.076, 1.776, -2.836], [-3.076, 0.0, -2.205], [0.0, 0.0, -2.205], [-1.538, 2.664, -2.205], [-3.076, 0.0, -0.312], [0.0, 0.0, -0.312], [-1.538, 2.664, -0.312], [-4.614, -0.888, 0.312], [-1.538, 4.44, 0.312], [-3.076, 1.776, 0.312], [-4.614, -0.888, 2.199], [-1.538, 4.44, 2.199], [-3.076, 1.776, 2.199], [-1.538, 0.888, 2.83], [-3.076, -1.776, 2.83], [-4.614, 0.888, 2.83], [-1.537, 0.89, 4.726], [-3.075, -1.773, 4.726], [-4.615, 0.89, 4.726], [-4.613, -0.886, 5.35], [-1.538, 4.442, 5.351], [-3.076, 1.778, 5.348], [-1.536, 4.44, 7.24], [-3.074, 1.777, 7.238], [-4.612, -0.886, 7.241], [-4.613, 2.664, 7.871], [-3.072, 0.002, 7.871], [-1.538, 2.666, 7.871], [-4.612, 2.666, 9.767], [-1.541, 2.665, 9.768], [-3.076, 0.003, 9.768], [-4.614, -0.885, 10.394], [-1.537, 4.443, 10.438], [-3.076, 1.778, 10.419], [-0.01, 1.771, 12.797], [-3.082, 1.774, 12.827], [-1.552, -0.892, 13.602], [-3.823, 3.106, 15.367], [-3.888, 0.455, 15.369], [-1.559, 1.726, 15.375], [-1.553, 4.423, 17.196], [-0.005, 1.759, 17.739], [-3.085, 1.76, 18.271], [-0.783, 3.104, 20.122], [-0.786, 0.416, 20.123], [-3.07, -0.906, 20.124]]}, "structure_relaxed_in_r2scan": {"lattice_angstrom": [[0.0, 5.327, 0.0], [-4.614, -2.664, 0.0], [1.527, 0.87, 39.532]], "species": ["Au", "Ca", "Au", "Ca", "Au", "Au", "Si", "Si", "Si", "C", "C", "C", "Si", "Si", "Si", "C", "C", "C", "Si", "Si", "Si", "C", "C", "C", "Si", "Si", "Si", "C", "C", "C", "Si", "Si", "Si", "C", "C", "C", "Si", "Si", "Si", "C", "C", "C", "Si", "Si", "Si", "C", "C", "C", "Si", "Si", "Si", "C", "C", "C", "Si", "Si", "Si", "C", "C", "C", "Si", "Si", "Si", "Au", "Au", "Ca", "Au", "Au", "Au", "Au", "Au", "Ca", "Au", "Au", "Au"], "cartesian_positions_angstrom": [[-4.609, 0.902, -17.852], [-1.544, 0.871, -16.847], [-3.093, -1.808, -16.749], [-4.609, 0.885, -14.914], [-3.086, 3.548, -13.926], [-1.524, 0.921, -13.768], [-1.295, 2.867, -12.245], [-4.609, 2.346, -12.248], [-3.316, 0.121, -12.248], [-1.541, 2.672, -10.382], [-4.609, 2.657, -10.385], [-3.082, -0.008, -10.378], [-1.542, -0.884, -9.756], [-3.07, 1.775, -9.762], [-0.003, 1.767, -9.763], [-1.54, 4.44, -7.871], [-3.074, 1.774, -7.875], [-4.617, -0.892, -7.876], [-4.614, 0.886, -7.242], [-3.077, 3.55, -7.24], [-1.539, 0.887, -7.237], [-1.537, 0.887, -5.347], [-3.076, -1.776, -5.349], [-4.614, 0.886, -5.35], [-4.613, -0.889, -4.72], [-1.538, 4.439, -4.721], [-3.076, 1.775, -4.721], [-4.614, -0.888, -2.836], [-1.538, 4.44, -2.836], [-3.076, 1.776, -2.836], [-3.076, 0.0, -2.205], [0.0, 0.0, -2.205], [-1.538, 2.664, -2.205], [-3.076, 0.0, -0.312], [0.0, 0.0, -0.312], [-1.538, 2.664, -0.312], [-4.614, -0.888, 0.312], [-1.538, 4.44, 0.312], [-3.076, 1.776, 0.312], [-4.614, -0.888, 2.199], [-1.538, 4.44, 2.199], [-3.076, 1.776, 2.199], [-1.538, 0.888, 2.83], [-3.076, -1.776, 2.83], [-4.614, 0.888, 2.83], [-1.537, 0.888, 4.721], [-3.075, -1.776, 4.721], [-4.613, 0.888, 4.721], [-4.613, -0.888, 5.354], [-1.537, 4.439, 5.355], [-3.075, 1.776, 5.353], [-1.539, 4.44, 7.242], [-3.076, 1.777, 7.238], [-4.615, -0.887, 7.239], [-4.612, 2.664, 7.876], [-3.077, 0.002, 7.877], [-1.539, 2.664, 7.879], [-4.606, 2.667, 9.773], [-1.54, 2.657, 9.778], [-3.081, 0.004, 9.774], [-4.614, -0.888, 10.4], [-1.536, 4.442, 10.429], [-3.078, 1.775, 10.423], [-0.013, 1.771, 12.797], [-3.098, 1.752, 12.816], [-1.557, -0.904, 13.541], [-3.841, 3.096, 15.348], [-3.873, 0.446, 15.357], [-1.559, 1.741, 15.354], [-1.542, 4.44, 17.134], [0.002, 1.769, 17.71], [-3.081, 1.764, 18.241], [-0.78, 3.102, 20.092], [-0.782, 0.416, 20.093], [-3.068, -0.904, 20.1]]}}], "notes_on_the_results": {"notes": ["the search could add or remove atoms at the chemical potentials given, as if from a reservoir, and the interface energy includes what that gained; had the two crystals been their only source, with pure elements left over, the same cells would give 2.39 J/m², or less if those elements reacted in turn"]}, "run_times": ["structure search with the learned potential PET-MAD (75 atoms): 279 s on 16 vCPUs (Intel Xeon).", "r²SCAN relaxation in our DFT code (75 atoms): 71 s on 16 vCPUs (AMD EPYC).", "r²SCAN single point in our DFT code (75 atoms): 115 s on 16 vCPUs (AMD EPYC)."]}